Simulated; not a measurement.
{"formula": "CaMn2(P2O7)2", "space_group": "P1", "property": "infrared spectrum", "method": {"name": "r²SCAN+U (U = 1.7 eV on Mn), from the harmonic vibrations at Γ and the Born charges, with those charges from Berry phases, and with the electronic permittivity in HSE06", "program": "dft", "known_error": "In our tests of r²SCAN on 200 measured infrared and Raman lines of 41 crystals, half of the frequencies were within 1.6% and nine in ten within 7%, soft ones worst, but no intensity was compared with a measurement; none of those tests was on a magnet."}, "notes": ["In our tests HSE06's electronic permittivity was 5% below the measured one in MnO, and 7 to 25% below PBEsol+U's in four oxides.", "By symmetry, the optical modes are 60A, seen in both Raman and infrared spectra.", "Only a few kinds of bond are examined in naming a mode's motion, so it may also stretch others.", "The lines are at their harmonic, transverse frequencies. Stability away from Γ wasn't calculated. Intensities are areas, averaged over directions and for a mole of the formula as it's written. A relative one has the largest as 100. Only the main shares of the kinetic energy are given.", "The remaining notes are on the crystal's structure and ground state.", "In our tests on oxides, the gap in r²SCAN with a U missed measured ones by 0.5 eV on average, and was about as often too wide as too narrow.", "r²SCAN+U can choose the wrong magnetic order, or give one to a crystal that really has none."], "structure": {"cell": {"a": 6.196, "b": 6.195, "c": 7.379, "alpha": 88.66, "beta": 65.09, "gamma": 82.62}, "sites": [["Ca", "1a", -0.0045, 0.0103, 0.0058], ["Mn", "1a", 0.2689, 0.4825, 0.1662], ["Mn", "1a", 0.591, 0.1831, 0.6934], ["P", "1a", 0.1314, 0.2227, 0.5827], ["P", "1a", 0.3763, 0.9732, 0.1918], ["P", "1a", 0.4753, 0.6935, 0.6807], ["P", "1a", 0.719, 0.4515, 0.2829], ["O", "1a", 0.1263, 0.4253, 0.4704], ["O", "1a", 0.2119, 0.7594, 0.7669], ["O", "1a", 0.2372, 0.7971, 0.1652], ["O", "1a", 0.265, 0.0243, 0.425], ["O", "1a", 0.2658, 0.2171, 0.717], ["O", "1a", 0.2989, 0.1729, 0.0912], ["O", "1a", 0.5457, 0.4856, 0.773], ["O", "1a", 0.568, 0.6361, 0.4466], ["O", "1a", 0.5873, 0.4378, 0.1497], ["O", "1a", 0.6197, 0.8733, 0.6885], ["O", "1a", 0.6377, 0.9122, 0.116], ["O", "1a", 0.7423, 0.2365, 0.3805], ["O", "1a", 0.8871, 0.1578, 0.7249], ["O", "1a", 0.9655, 0.5189, 0.1511]], "relaxed_in": "r²SCAN+U (U = 1.7 eV on Mn)", "starting_structure": "a calculated one from the Materials Project"}, "values": {"infrared_active_lines": 60, "strongest_line_cm-1": 996, "its_intensity_km_per_mol": 3014, "total_intensity_km_per_mol": 19229, "highest_polar_longitudinal_frequency_cm-1": 1298, "lines": [{"frequency_cm-1": 74, "symmetry": "A", "relative_intensity": 0, "raman_active": true, "kinetic_energy": "O 68%, Mn 16%"}, {"frequency_cm-1": 101, "symmetry": "A", "relative_intensity": 0, "raman_active": true, "kinetic_energy": "O 61%"}, {"frequency_cm-1": 112, "symmetry": "A", "relative_intensity": 2, "raman_active": true, "kinetic_energy": "Ca 49%, O 38%"}, {"frequency_cm-1": 114, "symmetry": "A", "relative_intensity": 0, "raman_active": true, "kinetic_energy": "O 76%", "motion": "bends P₂O₇ groups"}, {"frequency_cm-1": 124, "symmetry": "A", "relative_intensity": 0, "raman_active": true, "kinetic_energy": "O 58%, Mn 23%, P 16%"}, {"frequency_cm-1": 148, "symmetry": "A", "relative_intensity": 0, "raman_active": true, "kinetic_energy": "O 68%, P 18%"}, {"frequency_cm-1": 154, "symmetry": "A", "relative_intensity": 0, "raman_active": true, "kinetic_energy": "O 57%, Ca 18%"}, {"frequency_cm-1": 164, "symmetry": "A", "relative_intensity": 0, "raman_active": true, "kinetic_energy": "O 37%, Ca 33%, Mn 22%"}, {"frequency_cm-1": 173, "symmetry": "A", "relative_intensity": 5, "raman_active": true, "kinetic_energy": "O 41%, Mn 20%, Ca 20%"}, {"frequency_cm-1": 176, "symmetry": "A", "relative_intensity": 3, "raman_active": true, "kinetic_energy": "O 56%, Mn 26%"}, {"frequency_cm-1": 183, "symmetry": "A", "relative_intensity": 0, "raman_active": true, "kinetic_energy": "O 59%, Mn 23%"}, {"frequency_cm-1": 186, "symmetry": "A", "relative_intensity": 3, "raman_active": true, "kinetic_energy": "O 65%, Mn 16%"}, {"frequency_cm-1": 204, "symmetry": "A", "relative_intensity": 0, "raman_active": true, "kinetic_energy": "O 52%, Mn 36%"}, {"frequency_cm-1": 209, "symmetry": "A", "relative_intensity": 1, "raman_active": true, "kinetic_energy": "O 66%, Mn 18%, P 15%"}, {"frequency_cm-1": 216, "symmetry": "A", "relative_intensity": 0, "raman_active": true, "kinetic_energy": "O 60%, Mn 23%"}, {"frequency_cm-1": 233, "symmetry": "A", "relative_intensity": 6, "raman_active": true, "kinetic_energy": "O 70%, Mn 22%"}, {"frequency_cm-1": 234, "symmetry": "A", "relative_intensity": 6, "raman_active": true, "kinetic_energy": "O 68%, Ca 24%"}, {"frequency_cm-1": 257, "symmetry": "A", "relative_intensity": 3, "raman_active": true, "kinetic_energy": "O 58%, Mn 27%"}, {"frequency_cm-1": 289, "symmetry": "A", "relative_intensity": 6, "raman_active": true, "kinetic_energy": "O 74%", "motion": "bends P₂O₇ groups"}, {"frequency_cm-1": 290, "symmetry": "A", "relative_intensity": 3, "raman_active": true, "kinetic_energy": "O 64%, Ca 22%"}, {"frequency_cm-1": 317, "symmetry": "A", "relative_intensity": 2, "raman_active": true, "kinetic_energy": "O 84%", "motion": "bends P₂O₇ groups"}, {"frequency_cm-1": 327, "symmetry": "A", "relative_intensity": 0, "raman_active": true, "kinetic_energy": "O 89%", "motion": "bends P₂O₇ groups"}, {"frequency_cm-1": 340, "symmetry": "A", "relative_intensity": 8, "raman_active": true, "kinetic_energy": "O 77%", "motion": "bends P₂O₇ groups"}, {"frequency_cm-1": 342, "symmetry": "A", "relative_intensity": 3, "raman_active": true, "kinetic_energy": "O 83%", "motion": "bends P₂O₇ groups"}, {"frequency_cm-1": 357, "symmetry": "A", "relative_intensity": 1, "raman_active": true, "kinetic_energy": "O 78%, P 15%", "motion": "bends P₂O₇ groups"}, {"frequency_cm-1": 374, "symmetry": "A", "relative_intensity": 0, "raman_active": true, "kinetic_energy": "O 91%", "motion": "bends P₂O₇ groups"}, {"frequency_cm-1": 393, "symmetry": "A", "relative_intensity": 0, "raman_active": true, "kinetic_energy": "O 88%", "motion": "bends P₂O₇ groups"}, {"frequency_cm-1": 397, "symmetry": "A", "relative_intensity": 1, "raman_active": true, "kinetic_energy": "O 86%", "motion": "bends P₂O₇ groups"}, {"frequency_cm-1": 412, "symmetry": "A", "relative_intensity": 15, "raman_active": true, "kinetic_energy": "O 72%, Mn 19%", "motion": "bends P₂O₇ groups"}, {"frequency_cm-1": 421, "symmetry": "A", "relative_intensity": 21, "raman_active": true, "kinetic_energy": "O 73%, Mn 22%", "motion": "stretches Mn–O"}, {"frequency_cm-1": 432, "symmetry": "A", "relative_intensity": 15, "raman_active": true, "kinetic_energy": "O 67%, Mn 27%", "motion": "stretches Mn–O"}, {"frequency_cm-1": 451, "symmetry": "A", "relative_intensity": 10, "raman_active": true, "kinetic_energy": "O 68%, Mn 23%"}, {"frequency_cm-1": 496, "symmetry": "A", "relative_intensity": 3, "raman_active": true, "kinetic_energy": "O 83%", "motion": "bends P₂O₇ groups"}, {"frequency_cm-1": 503, "symmetry": "A", "relative_intensity": 5, "raman_active": true, "kinetic_energy": "O 71%, P 23%", "motion": "bends P₂O₇ groups"}, {"frequency_cm-1": 517, "symmetry": "A", "relative_intensity": 29, "raman_active": true, "kinetic_energy": "O 60%, P 31%", "motion": "bends P₂O₇ groups"}, {"frequency_cm-1": 525, "symmetry": "A", "relative_intensity": 2, "raman_active": true, "kinetic_energy": "O 68%, P 21%", "motion": "bends P₂O₇ groups"}, {"frequency_cm-1": 527, "symmetry": "A", "relative_intensity": 1, "raman_active": true, "kinetic_energy": "O 65%, P 29%", "motion": "bends P₂O₇ groups"}, {"frequency_cm-1": 544, "symmetry": "A", "relative_intensity": 4, "raman_active": true, "kinetic_energy": "O 63%, P 30%", "motion": "bends P₂O₇ groups"}, {"frequency_cm-1": 547, "symmetry": "A", "relative_intensity": 5, "raman_active": true, "kinetic_energy": "O 64%, P 26%", "motion": "bends P₂O₇ groups"}, {"frequency_cm-1": 565, "symmetry": "A", "relative_intensity": 3, "raman_active": true, "kinetic_energy": "O 72%, P 22%", "motion": "bends P₂O₇ groups"}, {"frequency_cm-1": 574, "symmetry": "A", "relative_intensity": 5, "raman_active": true, "kinetic_energy": "O 69%, P 25%", "motion": "bends P₂O₇ groups"}, {"frequency_cm-1": 588, "symmetry": "A", "relative_intensity": 6, "raman_active": true, "kinetic_energy": "O 74%, P 23%", "motion": "bends P₂O₇ groups"}, {"frequency_cm-1": 606, "symmetry": "A", "relative_intensity": 5, "raman_active": true, "kinetic_energy": "O 72%, P 24%", "motion": "bends P₂O₇ groups"}, {"frequency_cm-1": 622, "symmetry": "A", "relative_intensity": 3, "raman_active": true, "kinetic_energy": "O 80%, P 19%", "motion": "bends P₂O₇ groups"}, {"frequency_cm-1": 722, "symmetry": "A", "relative_intensity": 5, "raman_active": true, "kinetic_energy": "P 59%, O 40%", "motion": "stretches P–O symmetrically"}, {"frequency_cm-1": 748, "symmetry": "A", "relative_intensity": 0, "raman_active": true, "kinetic_energy": "P 55%, O 45%", "motion": "stretches P–O symmetrically"}, {"frequency_cm-1": 934, "symmetry": "A", "relative_intensity": 5, "raman_active": true, "kinetic_energy": "O 82%, P 18%", "motion": "stretches P–O"}, {"frequency_cm-1": 956, "symmetry": "A", "relative_intensity": 31, "raman_active": true, "kinetic_energy": "O 74%, P 26%", "motion": "stretches P–O"}, {"frequency_cm-1": 990, "symmetry": "A", "relative_intensity": 46, "raman_active": true, "kinetic_energy": "O 66%, P 34%", "motion": "stretches P–O antisymmetrically"}, {"frequency_cm-1": 996, "symmetry": "A", "relative_intensity": 100, "raman_active": true, "kinetic_energy": "O 62%, P 38%", "motion": "stretches P–O antisymmetrically"}, {"frequency_cm-1": 1007, "symmetry": "A", "relative_intensity": 64, "raman_active": true, "kinetic_energy": "O 61%, P 39%", "motion": "stretches P–O antisymmetrically"}, {"frequency_cm-1": 1011, "symmetry": "A", "relative_intensity": 71, "raman_active": true, "kinetic_energy": "O 63%, P 37%", "motion": "stretches P–O antisymmetrically"}, {"frequency_cm-1": 1034, "symmetry": "A", "relative_intensity": 10, "raman_active": true, "kinetic_energy": "O 79%, P 21%", "motion": "stretches P–O"}, {"frequency_cm-1": 1052, "symmetry": "A", "relative_intensity": 12, "raman_active": true, "kinetic_energy": "O 88%", "motion": "stretches P–O"}, {"frequency_cm-1": 1061, "symmetry": "A", "relative_intensity": 10, "raman_active": true, "kinetic_energy": "O 94%", "motion": "stretches P–O antisymmetrically"}, {"frequency_cm-1": 1077, "symmetry": "A", "relative_intensity": 5, "raman_active": true, "kinetic_energy": "O 80%, P 20%", "motion": "stretches P–O"}, {"frequency_cm-1": 1111, "symmetry": "A", "relative_intensity": 14, "raman_active": true, "kinetic_energy": "O 61%, P 39%", "motion": "stretches P–O antisymmetrically"}, {"frequency_cm-1": 1192, "symmetry": "A", "relative_intensity": 38, "raman_active": true, "kinetic_energy": "O 58%, P 42%", "motion": "stretches P–O antisymmetrically"}, {"frequency_cm-1": 1213, "symmetry": "A", "relative_intensity": 16, "raman_active": true, "kinetic_energy": "O 60%, P 40%", "motion": "stretches P–O antisymmetrically"}, {"frequency_cm-1": 1260, "symmetry": "A", "relative_intensity": 21, "raman_active": true, "kinetic_energy": "O 61%, P 39%", "motion": "stretches P–O antisymmetrically"}]}, "ground_state": {"method": "r²SCAN+U", "program": "dft", "energy_above_hull_meV_per_atom": 27, "magnetic_order": "ferrimagnetic"}, "notes_on_the_results": {"notes": ["The Born charges, as means over directions and each element's atoms, are 2.61 for Ca, 3.47 for Mn, 3.94 for P and −1.81 for O. A line's dipole needn't follow from the mean Born charges, since their principal values run from 2.48 to 4.17 for Mn, from 2.89 to 5.48 for P and from −4.02 to −0.75 for O.", "The remaining notes are on the crystal's structure and ground state.", "Its opposed Mn moments are equal, as in an antiferromagnet, and it counts as ferrimagnetic only because no symmetry relates their sites."]}, "run_times": {"this_property": ["r²SCAN+U finite-difference Γ-point phonons with their ground state (21 atoms, 75 k-points, spin-polarised): 39 min on 16 vCPUs (Intel Xeon).", "r²SCAN+U single point with Berry-phase polarisation, 127 runs (21 atoms, 100 k-points, spin-polarised): 17 to 83 s each on 16 vCPUs, summing to 65 min.", "HSE06 single point (21 atoms, 3×3×3 k-mesh, spin-polarised): 4.7 min on 16 vCPUs (Intel Xeon).", "HSE06 DFPT permittivity and Born charges with their ground state (21 atoms, 3×3×3 k-mesh, further k-points of its own for the field's response, spin-polarised): 8.1 min on 32 vCPUs (Intel Xeon).", "Together these used 33 vCPU-hours."]}}